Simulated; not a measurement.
{"formula": "C22H20B2F8N4", "space_group": "P-1", "property": "spin–orbit splittings at the band edges", "method": {"name": "r²SCAN with spin–orbit coupling", "program": "dft", "known_error": "In our tests on 11 semiconductors with no atom heavier than tellurium, r²SCAN's split-off energies were typically 5% under the measured ones (in Carrier and Wei, arXiv:cond-mat/0403409), while its gaps are usually too narrow, and its spin splittings have had only one test against measurement (Sakano et al., arXiv:1205.3005)."}, "notes": ["The bands, and so the gap, were made self-consistent with spin–orbit coupling, with no atom moved.", "The crystal has an inversion, which with time reversal keeps every level twofold, so no band's spins are split.", "Coordinates of k are in the reciprocal axes of the conventional cell.", "The remaining notes are on the crystal's structure and ground state.", "In a crystal of molecules, the gap in r²SCAN+rVV10 was typically 35 to 45% narrower than by G₀W₀ in our tests."], "values": {"r²SCAN_gap_without_the_coupling_eV": 2.84, "r²SCAN_gap_with_the_coupling_eV": 2.84, "valence_top_at": "near k = (0.27, −0.25, 0.04)", "conduction_bottom_at": "zone-boundary point k = (0.5, 0, 0)", "valence_spin_splitting_meV": 0, "valence_spin_splitting_coefficient_α_eV_Å": 0, "conduction_spin_splitting_meV": 0, "conduction_spin_splitting_coefficient_α_eV_Å": 0}, "structure": {"cell": {"a": 5.254, "b": 9.194, "c": 11.123, "alpha": 91.26, "beta": 93.42, "gamma": 105.51}, "sites": [["C", "2i", 0.0161, 0.4324, 0.1937], ["C", "2i", 0.0624, 0.2907, 0.2003], ["C", "2i", 0.1802, 0.5512, 0.8901], ["C", "2i", 0.2625, 0.2596, 0.2864], ["C", "2i", 0.2515, 0.811, 0.9539], ["C", "2i", 0.3155, 0.6734, 0.9649], ["C", "2i", 0.3532, 0.8288, 0.5749], ["C", "2i", 0.3634, 0.6792, 0.5701], ["C", "2i", 0.3882, 0.9469, 0.0323], ["C", "2i", 0.4451, 0.3658, 0.3604], ["C", "2i", 0.4568, 0.0681, 0.353], ["H", "2i", 0.1253, 0.5274, 0.2515], ["H", "2i", 0.1306, 0.0372, 0.2359], ["H", "2i", 0.1996, 0.8651, 0.525], ["H", "2i", 0.221, 0.4421, 0.8967], ["H", "2i", 0.2162, 0.5968, 0.514], ["H", "2i", 0.2416, 1.007, 0.0531], ["H", "2i", 0.4461, 0.4834, 0.3591], ["H", "2i", 0.446, 0.9492, 0.3438], ["H", "2i", 0.4644, 0.6643, 0.0339], ["H", "2i", 0.47, 0.9117, 0.1159], ["B", "2i", 0.1856, 0.2287, 0.6793], ["N", "2i", 0.0684, 0.8282, 0.8714], ["N", "2i", 0.2732, 0.1147, 0.2882], ["F", "2i", 0.036, 0.1852, 0.7801], ["F", "2i", 0.1064, 0.3448, 0.6219], ["F", "2i", 0.142, 0.104, 0.5986], ["F", "2i", 0.4551, 0.2782, 0.7176]], "relaxed_in": "r²SCAN+rVV10", "starting_structure": "a measured one from the Crystallography Open Database"}, "ground_state": {"method": "r²SCAN+rVV10", "program": "dft", "energy_above_hull_meV_per_atom": 171, "magnetic_order": "none"}, "notes_on_the_results": {"notes": ["Without the coupling, neither edge is a threefold level that lies clear of the other bands, so no split-off energy is given.", "The remaining notes are on the crystal's structure and ground state.", "Its volume ends 6% smaller than in the measured structure from which it began. The calculation leaves out thermal and zero-point expansion."]}, "run_times": {"this_property": ["r²SCAN single point, 2 runs (56 atoms): 9 s (20 k-points) and 11 s (84 k-points) on 16 vCPUs.", "r²SCAN single point with band energies, 3 runs (56 atoms, 20 k-points): from 16 s (bands at 93 k-points) to 18 s (bands at 45 k-points) on 16 vCPUs, summing to 51 s.", "r²SCAN+SOC single point with band energies (56 atoms, 20 k-points, with a search for the band edges over many further k-points): 34 s on 16 vCPUs (Intel Xeon).", "Together these used 28 vCPU-minutes."]}}